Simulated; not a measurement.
{"step": "Ti(N(CH3)2)(NH3)(Cp)* → Ti(N(CH3)2)(NH2)(Cp)* + H*", "abbreviations": {"Cp": "cyclopentadienyl, C5H5"}, "face": "TiN(100)", "about": "Part of a network of reactions for the thermal atomic layer deposition of TiN on itself. The slab was cut from the crystal at rev-vdW-DF2's lattice (a = 4.230 Å), and is 6.4 Å thick, with its lowest 50% of atoms held and N and Ti outermost. In rev-vdW-DF2 it had the lowest surface energy of 6 endings with the film's own formula, of 6 low-index faces that aren't polar, each in its smallest cell. In rev-vdW-DF2's tests of this slab with Cl, CO and an adatom, a finer k-mesh than the energies' moved an energy of adsorption by up to 0.03 eV (1.4%), a wider cell (where the site was the same) by 0.010 eV (0.5%), and more held layers by 0.12 eV (6.2%), where the percentages are of those energies' mean size. Its low work function can bring the program's warning of density in the vacuum, but 7.5 Å more vacuum moved the energies of NH₃, NH₂ and Br by under 0.001 eV (0.1% of their binding). Vibrations are taken on a rigid slab, so by the reduced mass the stretch of a bond to one of its N, other than H's, can be a quarter or more too low.", "method": "Plane-wave PAW DFT in our DFT code. rev-vdW-DF2 made the structures and vibrations, from starts that learned potentials proposed, and r²SCAN+rVV10, optB88-vdW and RPBE are single points on those structures. optB88-vdW is close kin to rev-vdW-DF2, so their agreement shows little, and RPBE has no dispersion, so it binds large fragments too weakly. A star marks what is adsorbed. Each fragment is alone in its cell on a clean face, where a film that grows is crowded and rough. Energies are electronic, with no zero-point energy unless they say so. The slab is Ti60N60, with its lowest 60 atoms held, in a cell of 1.34 nm² by 25 Å, with a dipole correction. Its k-mesh is 2×2 shifted for structures and 2×2 shifted for energies, which are extrapolated from a Gaussian smearing of 0.2 eV. Each energy had a search for lower electronic states. rev-vdW-DF2's also tested for a magnet, and the other methods have spin only where it found one. Wavenumbers are with the slab held still, so by the reduced mass the stretch of a bond to one of its atoms is too low, by up to about half where that atom is much the lighter. Reactants and products are each at their lowest found, and apart, from runs that aren't among those timed here. Atoms count as bonded within 1.22 times the sum of their covalent radii plus 0.1 Å, and hollows of different stacking aren't told apart.", "search": "The learned potential PET-MAD began 18 scans and 40 guesses with the bonds half made, and refined the lowest, which it also tried at 24 other places. Another learned potential climbed from 32 copies of the lowest tops. DFT tried 2 of the lowest paths, and a lower one may exist. Moves between sites and conformers are taken to be faster than the step. One calculator jumped between all these structures, which is the likely cause of any warning on its trajectory's energy.", "known_errors": ["Against 15 barriers of small molecules on Ru, Rh, Ir and NiAl, derived from measurements (three are those of functionals that match molecular beams, one of them RPBE), the mean absolute error was 0.41 eV (46% of the mean size) in rev-vdW-DF2, 0.50 (55%) in r²SCAN+rVV10, 0.35 (39%) in optB88-vdW and 0.16 (18%) in RPBE. On average rev-vdW-DF2 put the 7 from the gas 0.56 eV (77%) too low, the 5 splittings on the surface 0.29 eV (31%) too low and the 3 recombinations 0.28 eV (22%) too high. In rev-vdW-DF2, 29 differences between them of over 0.2 eV (0.87 on average) were 58% off, and 86% had the right sign. So rev-vdW-DF2 missed our pass mark (0.2 eV and 25%, with differences under 50% off and 85% right in sign). RPBE met it. Trends between faces are barely tested. No measured case had a halogen, a precursor or a large ligand, or was on Mo or a silicide.", "In all 26 whole reactions that were checked against tabulated enthalpies (of metal halides, carbonyls and RuO₄), all four methods put the way from the gaseous precursor to the film too far uphill, by a mean 1.6 to 1.9 eV a molecule (47% to 57% of the mean size). Their spread doesn't show this error, and how it's shared among the steps is unknown.", "A random 162 steps were searched again on PET-MAD alone, about three times as hard and from another seed. In rev-vdW-DF2 its top was over 0.1 eV lower (about 14% of a typical barrier) in 24, and that much higher in 11. Only 10 of the lower ones were converged saddles that lead to the products, and those were at most 0.5 eV lower.", "As a test of the program alone, VASP made r²SCAN+rVV10 single points on the same structures for 1099 steps of smaller fragments without spin. Its barriers differed from our DFT code's by a mean 0.004 eV (0.6% of their mean size), and by at most 0.03."], "outcome": "The top is a saddle that was converged on DFT's forces, with a negative curvature along its mode. DFT relaxations from its two sides gave the structures before and after it. Those could stop at 0.05 eV/Å, so either may be a shelf and no true minimum.", "top_above_the_reactants_eV": {"rev-vdW-DF2": 0.29, "r²SCAN+rVV10": 0.34, "optB88-vdW": 0.34, "RPBE": 0.4, "range": "0.11 eV, 32% of their mean size (0.05 eV without RPBE)"}, "reaction_energy_eV": {"rev-vdW-DF2": -0.78, "r²SCAN+rVV10": -0.9, "optB88-vdW": -0.89, "RPBE": -0.76, "range": "0.14 eV, 17% of their mean size (0.12 eV without RPBE)", "signs": "agree"}, "rates": {"about": "By transition-state theory, at kT/h over the highest in free energy of the top and the two sides, with no tunnelling, diffusion or count of equivalent paths. Where two fragments meet, a constant is per site, and is to be multiplied by both coverages. The adsorbate's atoms vibrate harmonically on a rigid slab, with imaginary modes and those under 50 cm⁻¹ raised to that, which understates the entropy of what is loosely bound.", "°C": [200, 300, 400], "forward": {"rev-vdW-DF2_zero_point_change_to_the_top_eV": -0.13, "rev-vdW-DF2_prefactor_over_the_top_at_300_°C_per_s": "1.1e+12", "log10_rate_constant_per_s": {"rev-vdW-DF2": [10.3, 10.6, 10.8], "r²SCAN+rVV10": [9.8, 10.2, 10.5], "optB88-vdW": [9.8, 10.2, 10.4], "RPBE": [9.1, 9.6, 10.0], "range": [1.2, 1.0, 0.8], "range_without_RPBE": [0.5, 0.4, 0.4]}}, "backward": {"rev-vdW-DF2_zero_point_change_to_the_top_eV": 0.02, "rev-vdW-DF2_prefactor_over_the_top_at_300_°C_per_s": "4.2e+12", "log10_rate_constant_per_s": {"rev-vdW-DF2": [0.9, 3.0, 4.4], "r²SCAN+rVV10": [-0.8, 1.5, 3.2], "optB88-vdW": [-0.7, 1.6, 3.3], "RPBE": [-0.1, 2.1, 3.7], "range": [1.7, 1.5, 1.2], "range_without_RPBE": [1.7, 1.5, 1.2]}}}, "in_rev-vdW-DF2": {"apart": {"Ti(N(CH3)2)(NH3)(Cp)*": "Ti to 1 N and 4 Ti; N to 1 Ti (×2)", "Ti(N(CH3)2)(NH2)(Cp)*": "Ti to 1 N and 4 Ti; N to 1 Ti (×2)", "H*": "H to 1 Ti"}, "along_the_path": {"before": {"eV_against_the_top_on_the_structures_mesh": -0.3, "parting_N21–H24_Å": 1.05, "bonded": "Ti to 1 N and 4 Ti; N to 1 Ti (×2)"}, "top": {"eV_against_the_top_on_the_structures_mesh": 0.0, "parting_N21–H24_Å": 1.32, "bonded": "Ti to 1 N and 4 Ti; N to 1 Ti (×2); H to 1 Ti"}, "after": {"eV_against_the_top_on_the_structures_mesh": -0.64, "parting_N21–H24_Å": 2.31, "bonded": "Ti to 1 N and 4 Ti; N to 1 Ti (×2); H to 1 N"}}, "at_the_top": {"bonds_to_the_slab_Å": {"Ti1–N(s)": [2.03], "Ti1–Ti(s)": [2.8, 2.93, 3.14, 3.3], "N6–Ti(s)": [2.22], "N21–Ti(s)": [2.27], "H24–Ti(s)": [1.96]}, "own_bonds_Å": {"Ti1–N6": 2.14, "C2–N6": 1.47, "N6–C7": 1.47, "Ti1–C11": 2.4, "Ti1–C13": 2.38, "C11–C13": 1.42, "Ti1–C15": 2.36, "C13–C15": 1.42, "Ti1–C17": 2.38, "C15–C17": 1.43, "Ti1–C19": 2.4, "C11–C19": 1.42, "C17–C19": 1.42, "Ti1–N21": 2.25, "N21–H24": 1.32}, "bader_charge_e": 0.17, "bader_charges_e": {"Ti1": 1.56, "C2": 0.32, "N6": -1.15, "C7": 0.3, "C11": -0.15, "C13": -0.14, "C15": -0.21, "C17": -0.18, "C19": -0.12, "N21": -1.21}, "work_function_eV": {"clean": 3.18, "with_it": 2.79}, "d_band_centre_of_the_bonded_atoms_when_clean_eV": 0.79, "moment_of_the_cell_μB": 0.49, "largest_move_of_a_slab_atom_Å": 0.16, "wavenumbers_cm-1": "1340i 58 76 88 97 114 148 175 186 201 225 251 262 287 313 330 352 368 396 421 427 495 502 590 594 638 745 762 769 803 817 824 875 884 910 975 992 1016 1034 1048 1060 1094 1108 1110 1194 1229 1315 1343 1355 1362 1389 1409 1412 1415 1428 1447 1456 1488 1558 2797 2836 2865 2874 2991 3016 3061 3111 3117 3129 3157 3337 3415", "structure_Å": "Ti1 0.00 0.00 2.06; C2 1.52 -2.63 2.81; H3 1.55 -2.60 3.92; H4 0.57 -3.08 2.49; H5 2.35 -3.31 2.49; N6 1.69 -1.30 2.23; C7 2.92 -0.75 2.81; H8 2.82 -0.61 3.91; H9 3.77 -1.45 2.66; H10 3.20 0.20 2.35; C11 -0.63 0.30 4.36; H12 0.11 0.61 5.10; C13 -1.44 1.16 3.56; H14 -1.46 2.25 3.60; C15 -2.24 0.35 2.72; H16 -3.07 0.72 2.10; C17 -1.93 -1.02 2.99; H18 -2.44 -1.88 2.57; C19 -0.94 -1.04 4.00; H20 -0.49 -1.93 4.44; N21 1.16 1.92 2.12; H22 0.58 2.54 2.70; H23 2.01 1.71 2.67; H24 1.64 2.78 1.24; Ti(s) -2.09 0.90 -0.11; Ti(s) 0.86 1.58 -0.10; Ti(s) -1.33 -2.08 -0.12; Ti(s) 1.62 -1.33 0.01; N(s) -0.24 -0.23 0.06"}}, "notes": ["Whatever has over nine atoms other than H is in a wider cell than the rest. Each energy is taken against its own cell's clean slab."], "run_times": ["a search for a fragment's poses with the learned potential PET-MAD (144 atoms): 1,843 s on 16 vCPUs (Intel Xeon).", "a search for a step's saddles with the learned potential PET-MAD (144 atoms): 1,602 s on 16 vCPUs (AMD EPYC).", "rev-vdW-DF2 search for a saddle and its ends in our DFT code, with the learned potential PET-MAD choosing the steps (144 atoms): 4,452 s on 16 vCPUs (Intel Xeon).", "rev-vdW-DF2 relaxation of a slab in our DFT code (120 atoms): 53 s on 16 vCPUs (AMD EPYC).", "rev-vdW-DF2 single point on a slab in our DFT code, with a search for lower electronic states, 3 runs (120 to 144 atoms): 85 to 1,059 s each on 16 vCPUs (AMD EPYC, Intel Xeon).", "r²SCAN+rVV10 single point on a slab in our DFT code, with a search for lower electronic states, 2 runs (120 to 144 atoms): 297 to 898 s each on 16 vCPUs (Intel Xeon).", "optB88-vdW single point on a slab in our DFT code, with a search for lower electronic states, 2 runs (120 to 144 atoms): 63 to 1,341 s each on 16 vCPUs (AMD EPYC, Intel Xeon).", "RPBE single point on a slab in our DFT code, with a search for lower electronic states, 2 runs (120 to 144 atoms): 45 to 340 s each on 16 vCPUs (Intel Xeon).", "searches for saddles and their ends with a learned potential, and not DFT (144 atoms): 21 s on one shared H100.", "rev-vdW-DF2 force constants of an adsorbate by finite differences in our DFT code, 4 runs (144 atoms): 1,593 to 4,409 s each on 16 vCPUs (AMD EPYC, Intel Xeon)."]}